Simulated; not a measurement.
{"formula": "RbTiO(PO4)", "space_group": "Pna2_1", "property": "the elastic constants, and the bulk, shear and Young's moduli, in HSE06", "method": {"name": "small strains in HSE06, starting from the crystal as relaxed in HSE06", "program": "dft", "run_in": "HSE06", "as_run": ["The DFT code strained the relaxed crystal in HSE06. Its stresses are corrected for a coarse k-mesh by runs of r²SCAN."], "in_general": "The crystal is relaxed in HSE06, with D3 dispersion if its ground state is in HSE06+D3 or has layers, chains or molecules, and strained slightly along each independent direction, in its magnetic order. Each cell's atoms are relaxed on a coarse k-mesh, and r²SCAN's change of stress on a fine one corrects for that, except in magnetic, correlated or nearly gapless insulators. The moduli are Hill's means at 0 K. The DFT code relaxes the crystal and each strained cell's atoms, and gives the stresses. Our own scripts combine them and fit the constants."}, "notes": ["The DFT code strained the relaxed crystal in HSE06. Its stresses are corrected for a coarse k-mesh by runs of r²SCAN."], "values": {"bulk_modulus_in_HSE06_in_GPa": 88, "shear_modulus_in_HSE06_in_GPa": 54, "Young's_modulus_in_HSE06_in_GPa": 135}, "structure": {"cell": {"a": 12.99, "b": 6.524, "c": 10.548}, "sites": [["Rb", "4a", 0.1061, 0.1924, 0], ["Rb", "4a", 0.1164, 0.7836, 0.2496], ["Ti", "4a", 0.1293, 0.499, 0.571], ["Ti", "4a", 0.2472, 0.7641, 0.82], ["P", "4a", 0.0002, 0.3362, 0.3144], ["P", "4a", 0.1799, 0.0028, 0.5622], ["O", "4a", 0.0148, 0.4808, 0.4262], ["O", "4a", 0.0152, 0.5373, 0.6919], ["O", "4a", 0.0954, 0.8009, 0.8362], ["O", "4a", 0.0974, 0.205, 0.293], ["O", "4a", 0.114, 0.1924, 0.5909], ["O", "4a", 0.1145, 0.8132, 0.5325], ["O", "4a", 0.2212, 0.457, 0.4321], ["O", "4a", 0.2227, 0.5506, 0.6845], ["O", "4a", 0.2492, 0.4588, 0.176], ["O", "4a", 0.2499, 0.5441, 0.9465]], "relaxed_in": "HSE06", "starting_structure": "a measured one from the Crystallography Open Database"}, "notes_on_the_results": {"notes": ["Elastic constants in GPa (atoms relaxed under strains of about 1%, x along a and y in the plane of a and b): C₁₁ = 163, C₁₂ = 45.6, C₁₃ = 48.9, C₂₂ = 161, C₂₃ = 57.9, C₃₃ = 164, C₄₄ = 56.9, C₅₅ = 55.2, C₆₆ = 48.3.", "A polycrystal, by Hill's mean: bulk modulus 88.0 GPa, shear modulus 54.3 GPa, Young's modulus 135 GPa, Poisson's ratio 0.24.", "Held at the hybrid's lattice and not its own, and with its atoms relaxed, r²SCAN gives a bulk modulus of 89.7 GPa and a shear modulus of 55.2 GPa."]}, "run_times": {"this_calculation": ["r²SCAN relaxation in a fixed cell for the elastic constants, 7 runs (64 atoms, 24 k-points): from 84 s (7 steps) to 2.9 min (8 steps) on 16 vCPUs (AMD EPYC), summing to 13 min.", "HSE06 relaxation in a fixed cell for the elastic constants, 6 runs (64 atoms, 2 k-points): from 22 s (5 steps) to 55 s (6 steps) on 16 vCPUs, summing to 4.0 min.", "r²SCAN single point for the elastic constants, 6 runs (64 atoms, 2 k-points): 24 to 25 s each on 4 vCPUs (AMD EPYC), summing to 2.5 min.", "r²SCAN single point for the elastic constants, 6 runs (64 atoms, 24 k-points): 22 to 29 s each on 16 vCPUs (AMD EPYC), summing to 2.4 min.", "Together these used 5.3 vCPU-hours."]}}